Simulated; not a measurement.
{"formula": "OsP2", "space_group": "Pnnm", "property": "the gap in a hybrid that is tuned to an exact condition in this crystal", "method": {"name": "an optimally tuned hybrid, starting from the crystal as relaxed in r²SCAN", "program": "Our DFT code; Quantum ESPRESSO 7.5 and the patched development version 8.0dev_s227 for the tuning; Wannier90 4.0.3", "run_in": "an optimally tuned hybrid with spin–orbit coupling", "in_general": "It is a PBE-based variant of Wing et al.'s hybrid (arXiv:2012.03278). Exact exchange has a share 1/ε∞ at long range. At short range it is tuned until removing an electron from a valence Wannier function costs its level's depth. Elements beyond Ni bring spin–orbit coupling. On 16 simple solids' measured cells, ours missed measured gaps by 0.13 eV on average, 0.4 at worst, allowing for omitted zero-point motion. Quantum ESPRESSO gives the energies, Wannier90 the function, pydefect the images' term and our DFT code the bands. Our own scripts find the share and the function's level and spread, and take spin–orbit coupling and off-mesh edges from a simpler hybrid.", "caveats": ["With r²SCAN's permittivity in place of a hybrid's, this version's gaps lay 0.1 eV under the published method's on average in 16 solids, and 0.3 eV under at most."]}, "notes": ["The crystal as relaxed in r²SCAN was calculated, with no atom moved, in a hybrid based on PBE whose share of exact exchange changes smoothly with the distance between electrons, from one value to another, and is half-way at 1.3 Å. That distance, set by a range parameter of 0.2 per bohr, is held fixed. Quantum ESPRESSO and Wannier90 tuned the share, and our DFT code gave the bands.", "None of the solids behind this hybrid's stated error has an element beyond Ba, so its error here may be larger."], "caution": "Some of these results are doubtful; see the notes after them.", "values": {"band_gap_by_the_optimally_tuned_hybrid_in_eV": 1.06, "excess_of_the_least_direct_gap_over_the_band_gap_by_the_optimally_tuned_hybrid_in_eV": 0.21, "tuned_share_of_exact_exchange_at_short_range_in_%": 9, "spread_of_the_Wannier_function_that_it's_tuned_on_in_Å²": 2.4}, "structure": {"cell": {"a": 5.101, "b": 5.909, "c": 2.943}, "sites": [["Os", "2a", 0, 0, 0], ["P", "4g", 0.1633, 0.3729, 0]], "relaxed_in": "r²SCAN", "starting_structure": "a measured one from the Crystallography Open Database"}, "notes_on_the_results": {"notes": ["At long range the share is 6.2%, the inverse of the electronic permittivity, which by perturbation theory in r²SCAN is 16.2, the mean of the principal values 14.2, 16.3 and 18.0.", "The share at short range was tuned on a Wannier function of the topmost isolated valence bands (7 per formula unit). Of the functions nearest to Os, which make up 62% of the levels near the valence top, it had the highest mean level in a first trial. Its centre is at Os, and its spread is 2.40 Å². The functions nearest to P make up 38%, and tuning on one of them could move the gap by a few tenths of an eV or more.", "In exact theory, taking an electron out of the highest filled level costs just that level's depth. A solid's bands are too spread out to show whether a hybrid obeys this, so it is asked of the function. In a cell of 48 atoms, with 0.14 eV added for the hole's periodic images, taking the electron out cost 0.08 eV more than the depth at a share of 6%, and 0.33 eV less than the depth at a share of 22%. A straight line through those gives the tuned share, 9.0%. An error of a tenth in the images' term would move that by 0.6 points.", "Band gap in the tuned hybrid, with spin–orbit coupling: 1.06 eV, indirect, from a point near k = (0, 0.35, 0.18) to a point near k = (0, 0, 0.15). The least direct gap is 1.27 eV, at Γ. Without the coupling the band gap is 1.10 eV. Here k is in the reciprocal axes of the conventional cell."]}, "run_times": {"this_calculation": ["Our DFT code, r²SCAN DFPT permittivity and Born charges with their ground state (6 atoms, 270 k-points, further k-points of its own for the field's response): 14 s on 16 vCPUs (Intel Xeon).", "pydefect, image-charge correction: 2 s on 4 vCPUs (AMD EPYC).", "Our DFT code, PBE-based global hybrid single point (6 atoms, 250 k-points): 14 s on 16 vCPUs (AMD EPYC).", "Our DFT code, PBE-based global hybrid single point with band energies (6 atoms, 250 k-points, bands at 11 k-points): 61 s on 16 vCPUs (AMD EPYC).", "Our DFT code, range-separated hybrid single point (6 atoms, 250 k-points): 14 s on 16 vCPUs (AMD EPYC).", "Our DFT code, r²SCAN+SOC single point with band energies (6 atoms, 144 k-points, with a search for the band edges over many further k-points): 7 s on 16 vCPUs (Intel Xeon).", "Our DFT code, PBE-based global hybrid+SOC single point with band energies (6 atoms, 250 k-points, bands at 4 k-points): 4.5 min on 16 vCPUs (AMD EPYC)."]}}